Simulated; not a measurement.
{"formula": "SrPdPtIn", "space_group": "R3m", "property": "orbital make-up of the electronic states", "method": {"name": "r²SCAN, with Löwdin's projections of the states", "program": "our DFT code", "known_error": "In our tests on 61 crystals, our DFT code and VASP agreed within 0.05 eV on a centre and 1 point on a share nine times in ten, but another choice of orbitals often changes a share by 10 to 60% of itself, and typically moves a centre by 0.1 eV, or by 0.3 for an early metal's d and 0.7 for a metal's p."}, "notes": ["Our DFT code projects the states on free atoms' orbitals, made orthogonal by Löwdin's method, and our own script averages over energy, so counts and shares are approximate.", "A shell's centre is the mean energy of the middle 80% of its filled states, over all its element's atoms, and its marks are the means around their 10% and 90% points. Its count includes its share of the bonds, so a formally empty shell has one too.", "Energies are from the Fermi level, and states are counted down to −12 eV, or −17 for In 5s and In 5p. A shell may have gaps between its marks, so its centre is a mean and needn't be a level. Weight in a distant band can pull a mark far out, and the centre too.", "Densities of states are of both spins, and are converged to about 5%, except beside narrow peaks and in dips. Those at the Fermi level are averaged over about 0.1 eV, so beside a steep edge they take in its tail.", "The rest of the states lies in shells that aren't named, such as most elements' outer s, or in no orbital, as between the atoms. Most metals' empty p shells aren't projected on, so their neighbours' counts and shares take in part of that weight.", "The empty d shell of Sr is projected on for the shares, and not for the counts.", "The d shell of Sr is wide enough to take in part of the neighbours' states, so its weight at the Fermi level can be too high.", "These states are calculated without spin–orbit coupling, which would split In 5p and Pt 5d."], "values": {"filled_shells": {"Pd 4d": {"electrons_per_atom": 9.5, "centre_eV": -2.79, "lower_mark_eV": -4.3, "upper_mark_eV": -1.6}, "Pt 5d": {"electrons_per_atom": 9.2, "centre_eV": -2.89, "lower_mark_eV": -4.3, "upper_mark_eV": -1.6}, "In 5s": {"electrons_per_atom": 1.3, "centre_eV": -6.04, "lower_mark_eV": -7.7, "upper_mark_eV": -1.6}, "In 5p": {"electrons_per_atom": 2.3, "centre_eV": -2.89, "lower_mark_eV": -5.0, "upper_mark_eV": -0.4}}, "states_at_the_fermi_level_per_eV_per_atom": 0.42, "mean_states_per_eV_per_atom_in_ranges_from_the_fermi_level": {"−1.5 to 0 eV": 0.39, "−0.3 to 0 eV": 0.41, "0 to 0.3 eV": 0.41, "0 to 1.5 eV": 0.43}, "shares_at_the_fermi_level_percent": {"In 5p": 32, "Sr 4d": 19, "Pt 5d": 14, "Pd 4d": 11, "In 5s": 3, "the rest": 20}, "states_at_the_fermi_level_per_eV_per_atom_of_its_element": {"Sr 4d": 0.32, "Pd 4d": 0.2, "Pt 5d": 0.23, "In 5s": 0.059, "In 5p": 0.54}}, "structure": {"cell": {"a": 4.622, "c": 15.538}, "sites": [["Sr", "3a", 0, 0, 0], ["Pd", "3a", 0, 0, 0.1974], ["Pt", "3a", 0, 0, 0.8004], ["In", "3a", 0, 0, 0.4959]], "relaxed_in": "r²SCAN", "starting_structure": "a calculated one from the Alexandria database"}, "ground_state": {"method": "r²SCAN", "program": "our DFT code", "energy_above_hull_meV_per_atom": 62, "magnetic_order": "none"}, "notes_on_the_results": {"notes": ["Within 1.5 eV of the Fermi level the density of states, per eV and atom and averaged over about 0.1 eV, is highest (0.92) at the lower end of that range. Within 1.5 eV of the Fermi level it is lowest (0.30) at −0.65 eV."]}, "run_times": {"this_property": ["Our DFT code, r²SCAN single point with density of states, 2 runs (4 atoms, 9×9×9 k-mesh, 17×17×17 k-mesh for the density of states): 47 to 50 s each on 4 vCPUs (AMD EPYC).", "Of these, the runs added for the analysis of the shells (methods run: r²SCAN) used 3.3 vCPU-minutes.", "Of these, the runs added for the analysis of the Fermi level (methods run: r²SCAN) used 3.1 vCPU-minutes.", "A calculation may also rest on runs that weren't added for it."]}}